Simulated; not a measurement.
{"material": "rutile TiO₂ with 1 Dy for Ti and 1 interstitial H in 8 formula units, in the lowest arrangement found, stress-free", "wanted": "its energy against competing phases", "series": ["rutile TiO₂ with 1 M for Ti and 1 interstitial H in 8 formula units, in the lowest arrangement found, stress-free: M changes", "rutile TiO₂ with n times 1 Dy for Ti and 1 interstitial H, in the lowest arrangement found, stress-free: the share changes", "rutile TiO₂ with 1 Dy for Ti in 8 formula units, made neutral, in the lowest arrangement found, stress-free: what makes it neutral changes"], "method": "Plane-wave PAW DFT in VASP 6.6.1 (a patched build, r10), at 0 K and without spin, in a neutral periodic cell, Ti₇DyHO₁₆. It has a cutoff of 600 eV, mostly the GW potentials, a correction for Pulay stress, and 16 k-points, moved a quarter of a step off Γ. The 4f shell of Dy is held in the core. The learned potential PET-MAD relaxed all 5 distinct arrangements of the added and missing atoms. It then searched for distortions from 184 shaken starts, and PBEsol relaxed its lowest 4 minima and went on from the lowest. The arrangements had two searches, of which the second and longer favoured symmetric ones, and replaced the first only if PBEsol put it 3 meV per formula unit lower. Each functional relaxed the atoms and the lattice itself, and went on downhill wherever a vibration at Γ was unstable, alone or with a strain, whose stiffness was taken from the learned potential. So only distortions with this cell's period were tried. Each other phase has its own search and relaxations, in a cell and on a k-mesh of its own. HSE06's energies are for the r²SCAN+rVV10 structures, as PBEsol's on a fine k-mesh plus the hybrid's change from it on a coarse one.", "definitions": "A formula unit is that of the undoped host, TiO₂, with its share of any added or missing atoms. Energies have no zero-point or thermal part, and no surfaces. A cell's framework is the bonds of the cations on Ti's sites, up to 1.3 times each one's mean length. The cell counts as its phase while it keeps most of the ideal framework's bonds, gains few others, and keeps roughly its shape, so it may be tilted, distorted, or rebuilt around a dopant. Coordinations are Hoppe's effective ones.", "known_errors": ["Against measurements, where the first method is judged by marks that were set beforehand.", "The enthalpy from undoped rutile to anatase, brookite and α-PbO₂-type TiO₂, in r²SCAN+rVV10, PBEsol, the LDA and HSE06: 3 changes are off by 169%, 287%, 240% and 305% of their mean size (mark 50%); the sign is right in 0, 0, 0 and 0 of 3 (mark 100%). That misses.", "Every method here puts undoped anatase, brookite and α-PbO₂-type TiO₂ below rutile, though all three are measured to lie above it.", "In four cases, finer k-meshes moved these energies by up to 1.5 meV per formula unit (6% of that difference), and HSE06's by up to 4 meV (1% of that one).", "A doped cell is one arrangement, and not an average over them. So the arrangement, and the cell's shape, can decide the sign of a change, and of a trend with the share.", "The learned potential slightly favours polar forms. Of the first 135 cells that were searched again from another seed, two ended lower, by 1 and 4 meV per formula unit. "], "the anatase phase's energy over the rutile one's, in meV per formula unit": {"r²SCAN+rVV10": 2.2, "PBEsol": -48.0, "LDA": -26.8, "HSE06": -77.4, "methods_agree_on_the_sign": "no"}, "changes": {"from": "rutile TiO₂, stress-free", "the anatase phase's energy over the rutile one's, in meV per formula unit": {"r²SCAN+rVV10": 6.5, "PBEsol": 14.8, "LDA": 7.8, "HSE06": 13.9, "methods_agree_on_the_sign": "yes"}}, "each_phase_in_r²SCAN+rVV10": {"rutile": {"space_group": "P1", "a_b_c_A": [4.753, 4.634, 3.027], "volume_per_formula_unit_A3": 33.29, "mean_bond_A_and_coordination": {"Ti": [1.936, 5.4], "Dy": [2.209, 6.0], "H": [0.978, 1.0]}, "framework's_bonds": {"ideal": 48, "lost": 0, "new": 0}, "largest_shift_from_an_ideal_site_A": 0.33, "HSE06_gap_eV": 3.8}, "anatase": {"space_group": "P1", "a_b_c_A": [3.768, 3.801, 10.09], "volume_per_formula_unit_A3": 36.12, "mean_bond_A_and_coordination": {"Ti": [1.94, 5.7], "Dy": [2.216, 5.8], "H": [0.973, 1.0]}, "framework's_bonds": {"ideal": 48, "lost": 1, "new": 0}, "largest_shift_from_an_ideal_site_A": 0.8, "HSE06_gap_eV": 3.82}}, "run_times": ["a search with the learned potential PET-MAD, 2 runs (25 atoms): 103 to 190 s each on 16 vCPUs (AMD EPYC).", "a search with the learned potential PET-MAD, 2 runs (25 atoms): 141 to 172 s each on 32 vCPUs (Intel Xeon).", "PBEsol relaxation in VASP, 10 runs (25 atoms): 430 to 1,259 s each on 16 vCPUs (AMD EPYC, Intel Xeon).", "PBEsol forces on displaced atoms in VASP, 18 runs (25 atoms): 897 to 1,878 s each on 16 vCPUs (AMD EPYC, Intel Xeon).", "r²SCAN+rVV10 relaxation in VASP, 2 runs (25 atoms): 953 to 1,281 s each on 16 vCPUs (AMD EPYC).", "PBEsol permittivity and Born charges by perturbation theory in VASP, 3 runs (25 atoms): 523 to 1,188 s each on 16 vCPUs (AMD EPYC, Intel Xeon).", "r²SCAN+rVV10 forces on displaced atoms in VASP, 11 runs (25 atoms): 916 to 1,398 s each on 16 vCPUs (AMD EPYC, Intel Xeon).", "r²SCAN+rVV10 relaxation under constant forces in VASP, 2 runs (25 atoms): 1,764 to 1,848 s each on 16 vCPUs (AMD EPYC).", "r²SCAN+rVV10 levels on a fine mesh in VASP (25 atoms): 684 s on 16 vCPUs (AMD EPYC).", "PBEsol relaxation under constant forces in VASP, 2 runs (25 atoms): 353 to 375 s each on 16 vCPUs (AMD EPYC).", "PBEsol levels on a fine mesh in VASP, 3 runs (25 atoms): 191 to 416 s each on 16 vCPUs (AMD EPYC, Intel Xeon).", "LDA relaxation in VASP, 2 runs (25 atoms): 449 to 624 s each on 16 vCPUs (AMD EPYC).", "LDA forces on displaced atoms in VASP, 12 runs (25 atoms): 102 to 1,129 s each on 16 vCPUs (AMD EPYC, Intel Xeon).", "LDA permittivity and Born charges by perturbation theory in VASP (25 atoms): 1,552 s on 16 vCPUs (Intel Xeon).", "LDA relaxation under constant forces in VASP, 2 runs (25 atoms): 351 to 363 s each on 16 vCPUs (AMD EPYC, Intel Xeon).", "LDA levels on a fine mesh in VASP (25 atoms): 227 s on 16 vCPUs (AMD EPYC).", "HSE06 single point in VASP, 2 runs (25 atoms): 573 to 1,780 s each on 32 vCPUs (AMD EPYC).", "dielectric-dependent hybrid single point in VASP (25 atoms): 633 s on 32 vCPUs (AMD EPYC)."]}